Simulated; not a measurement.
{"formula": "C4H4O6Pb", "space_group": "P2_12_12_1", "property": "Bader charges", "method": {"name": "r²SCAN+rVV10, with Bader's analysis of the density", "program": "our DFT code", "known_error": "In our tests on over 100 crystals, our DFT code's and VASP's mean charges of an element differed by 0.01 e in the median, and by about 0.3 e at most, in perchlorates, where our DFT code's match a calculation with all the electrons."}, "notes": ["Sites are numbered by element in the order of the structure's list, and are given only where an element's atoms differ by 0.05 e or more.", "A Bader charge is not an oxidation state: in a salt it's usually smaller, and in an alloy it also counts how the atoms share the space.", "Our own script averages the atoms' charges, and gives any maximum of the density on a bond between two like atoms of a non-metal or metalloid to those atoms.", "The values leave out spin–orbit coupling.", "The remaining notes are on the crystal's structure and ground state.", "The gap in r²SCAN+rVV10 is typically 20 to 30% too narrow, by our tests.", "With spin–orbit coupling a gap in r²SCAN+rVV10 is usually too narrow, so it needn't be nearer the real one than the gap without."], "caution": "The crystal's structure or ground state is in some doubt; see the notes after the results.", "structure": {"cell": {"a": 8.028, "b": 8.181, "c": 8.707}, "sites": [["Pb", "4a", 0.0929, 0.202, 0.2542], ["H", "4a", 0.0306, 0.6012, 0.7171], ["H", "4a", 0.0112, 0.8422, 0.8416], ["H", "4a", 0.1216, 0.8701, 0.464], ["H", "4a", 0.1261, 0.6145, 0.9765], ["C", "4a", 0.0388, 0.0279, 0.6992], ["C", "4a", 0.0707, 0.4975, 0.9428], ["C", "4a", 0.1856, 0.1294, 0.6383], ["C", "4a", 0.2193, 0.3858, 0.9151], ["O", "4a", 0.0277, 0.9439, 0.4318], ["O", "4a", 0.0976, 0.8832, 0.7679], ["O", "4a", 0.1476, 0.2628, 0.5745], ["O", "4a", 0.1695, 0.9266, 0.1472], ["O", "4a", 0.1704, 0.561, 0.3262], ["O", "4a", 0.2236, 0.2507, 0.9859]], "relaxed_in": "r²SCAN+rVV10", "starting_structure": "a measured one from the Crystallography Open Database"}, "values": {"mean_charges_e": {"Pb": 1.55, "H": 0.37, "C": 1.12, "O": -1.25}, "charges_of_unlike_sites_e": {"H1": 0.08, "H2": 0.65, "H3": 0.65, "H4": 0.1, "C1": 0.53, "C2": 0.49, "C3": 1.74, "C4": 1.73, "O1": -1.21, "O2": -1.22, "O3": -1.28, "O4": -1.26, "O5": -1.26, "O6": -1.27}, "mean_basin_volumes_Å3": {"Pb": 21.1, "H": 3.4, "C": 5.3, "O": 14.5}}, "ground_state": {"method": "r²SCAN+rVV10", "program": "our DFT code", "energy_above_hull_meV_per_atom": 133, "magnetic_order": "none"}, "notes_on_the_results": {"notes": ["The remaining notes are on the crystal's structure and ground state.", "The ground state's band edges weren't searched for again with spin–orbit coupling, so its gap with that may be too wide."]}, "run_times": {"this_property": ["Our DFT code, r²SCAN+rVV10 single point with Bader charges (60 atoms, 96 k-points): 43 s on 16 vCPUs (AMD EPYC)."]}}